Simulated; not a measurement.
{"formula": "Sr2InRuO6", "space_group": "Fm-3m", "property": "magnetic ground state among collinear orders", "method": {"name": "r²SCAN", "program": "dft", "known_error": "On insulators without a U in our tests, it told rightly whether a magnet has a net moment or is an antiferromagnet in 124 of 135, missed measured ordered moments by 0.4 μB on average, and gave an order to 9 of 22 that really have none. Its competing phases and elements may have used any of our builds. Put on one zero, their energies agreed within 0.13 meV per atom in nine of ten, but about one magnetic run in fifty ended in another state."}, "notes": ["The moments are spins alone, and a site's is that within a sphere whose radius is about 0.4 of its atom's shortest bond. That holds only a third to three quarters of a 4d or 5d ion's spin."], "caution": "Some of these results are doubtful; see the notes after them.", "values": {"magnetic_order": "antiferromagnetic", "kind_of_order_is_decided_in_this_method": true, "net_moment_μB_per_formula_unit": 0.0, "site_moments_μB": {"Ru": [1.57, -1.57], "O": [0.11, -0.11]}, "list_of_orders": [{"order": "the ground state's order (spins opposed in 2/3 of the Ru–Ru pairs at 5.71 Å)", "energy_meV_per_magnetic_atom": -38}, {"order": "spins opposed in half of the Ru–Ru pairs at 5.71 Å", "energy_meV_per_magnetic_atom": -30}, {"order": "parallel spins", "energy_meV_per_magnetic_atom": 0}, {"order": "no moments", "energy_meV_per_magnetic_atom": 981}]}, "structure": {"cell": {"a": 8.074}, "sites": [["Sr", "8c", 0.25, 0.25, 0.25], ["In", "4a", 0, 0, 0], ["Ru", "4b", 0.5, 0.5, 0.5], ["O", "24e", 0.2604, 0, 0]], "relaxed_in": "r²SCAN", "starting_structure": "a calculated one from the Alexandria database"}, "ground_state": {"method": "r²SCAN", "program": "dft", "energy_above_hull_meV_per_atom": 34}, "notes_on_the_results": {"notes": ["By their coarse meshes of k-points, the list's energies can be several meV off.", "The crystal lies 34 meV per atom above another structure of this formula, one from our own calculations in space group P2_1/c.", "Spins are opposed in 2/3 of the Ru–Ru pairs at 5.71 Å and in none at 8.07 Å. The spins form alternating (100) layers, 4.0 Å apart.", "This is the lowest state found from four collinear starts. The list's distances and energies, per Ru, are from rougher runs with fewer k-points, on the structure relaxed from parallel spins. With the full k-points, and relaxed only where that promised a gain, this state lies 37 meV per Ru below parallel spins. Relaxing this order promised next to no gain, so its structure is the one to which the parallel start relaxed. In the list, the state at +981 is a metal.", "Without a U, the gap in r²SCAN of a compound with moments on an open d shell can be several times too narrow.", "The ground state leaves out spin–orbit coupling, which is strong on Ru, and can change or remove the moments, and with them the order and any gap."]}}